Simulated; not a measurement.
{"material": "amorphous C₅₃Si₂₅H₂₂ at 2.412 g/cm³", "family": "covalent amorphous films", "design": {"base": "C", "second": "H", "second_percent": 22, "third": "Si", "third_percent": 25, "fourth": null, "fourth_percent": 0, "packing": 95}, "nominal_atomic_percent": {"C": 53.0, "H": 22.0, "Si": 25.0}, "method": "One cell of this glass, which learned potentials quenched from the melt and DFT then relaxed. One cell's values scatter about the glass's. Springs hindered gas molecules from forming while it was hot, and where there is Si they also hinder any O from bonding to C or H. The density is an input. So fast a quench leaves far more dangling bonds than a real film has, and the composition may really crystallise or unmix. VASP then calculated the cells in r²SCAN+rVV10 at one k-point, without spin. A cell counts as relaxed if no force is over 0.15 eV/Å. A learned potential proposes how the ions follow a strain or a field, and directions in which it slides are pinned. That can leave one cell's modulus a fifth too high. The moduli are Voigt's averages, an upper bound. Neighbours are counted within 0.4 Å of the sum of their covalent radii but not across four-membered rings, and their means are over the atoms other than hydrogen. The mean bond length averages each kind of bond's median, and leaves out bonds to hydrogen. The formation energy is from the elements' crystals and molecules, whose runs had their own cutoff and k-meshes, with no correction. The electrons' responses are plain r²SCAN's. The spectrum is of independent electrons on a finer mesh, with the empty bands raised by HSE06's shift. The index is at 633 nm, from ε∞ in a finite field, with that spectrum's dispersion. A defect's absorption can pull a cell's index below √ε∞.", "check_against_measurements": {"summary": "Against measurements on deposited films, at their measured densities, this method's mean error, and its root-mean-square error in a change, were: Young's modulus 15% high and 31% (9 cases, and 4 with no value); index 31% high and 76% (10 cases, and 7 with no value); dielectric constant κ 4% low and 23% (13 cases, and 1 with no value). Over amorphous materials of all sorts, they were 1% high and 2% for 50 bond lengths, and 1% high and 13% for 53 coordination numbers. The index did no better than predicting no change. No formation energy or thermal conductivity was compared.", "properties": {"Young's modulus": {"bar": "missed, with an error in a change of 31%, against a bar of 22% and 143% for predicting no change", "least_change_taken_as_resolved": "37%"}, "dielectric constant κ": {"bar": "missed, with an error in a change of 23%, against a bar of 15% and 40% for predicting no change", "least_change_taken_as_resolved": "27%"}, "mean bond length": {"bar": "missed, with an error in a change of 2.7% among films, against a bar of 2% and 22% for predicting no change", "least_change_taken_as_resolved": "4%"}, "mean coordination number": {"bar": "missed, with an error in a change of 13% (15% among films), against a bar of 10% and 69% for predicting no change", "least_change_taken_as_resolved": "17%"}}, "failed": {"refractive index": "an error in a change of 76%, against a bar of 3.5% and 18% for predicting no change"}}, "atoms_in_the_cell": {"C": 63, "H": 26, "Si": 30}, "density_g_per_cm3": 2.412, "youngs_modulus_gpa": 190.086, "mean_coordination": 3.677, "mean_bond_length_angstrom": 1.798, "formation_energy_ev_per_atom": 0.289, "pressure_gpa": 3.031, "bulk_modulus_gpa": 129.167, "shear_modulus_gpa": 75.748, "hse06_gap_between_levels_at_gamma_ev": 0.313, "failures": ["It gave no response to a field. Its gap in r²SCAN is under 0.25 eV, which is too narrow for a finite field."], "structure_from_the_learned_potential": {"cubic_cell_side_angstrom": 10.382, "positions_angstrom": {"C": [[7.408, 6.704, 7.784], [7.485, 0.393, 2.326], [6.961, 3.848, 6.588], [4.878, 1.583, 8.42], [9.35, 8.834, 3.319], [9.558, 5.385, 1.316], [6.162, 10.123, 2.558], [4.456, 2.269, 5.41], [0.509, 3.424, 8.748], [5.012, 5.173, 4.616], [2.261, 8.843, 2.29], [0.053, 1.37, 10.19], [6.791, 4.313, 9.512], [4.077, 4.481, 7.826], [3.234, 2.553, 1.82], [8.899, 3.978, 1.47], [9.307, 5.339, 10.166], [8.854, 7.403, 3.525], [1.384, 6.398, 2.328], [10.271, 2.786, 9.829], [2.247, 5.912, 3.461], [5.966, 6.388, 7.531], [3.96, 4.867, 1.394], [9.14, 3.714, 10.314], [4.808, 7.338, 2.511], [10.355, 0.788, 1.235], [3.302, 8.41, 10.112], [3.686, 8.79, 8.858], [4.94, 8.855, 8.162], [4.046, 1.372, 1.867], [1.599, 1.534, 7.348], [1.299, 0.403, 8.144], [5.45, 9.816, 1.199], [1.244, 2.876, 7.636], [9.273, 3.09, 2.687], [3.612, 3.633, 0.951], [4.505, 0.53, 0.887], [2.273, 1.354, 6.019], [0.495, 0.317, 9.311], [2.23, 2.694, 2.845], [1.884, 6.48, 7.297], [3.149, 2.497, 5.674], [6.224, 2.745, 3.38], [1.348, 5.171, 7.442], [0.548, 4.878, 8.559], [8.031, 1.217, 4.932], [8.526, 9.049, 0.198], [0.271, 7.292, 8.966], [3.014, 6.734, 6.351], [1.294, 7.536, 8.009], [1.632, 3.953, 6.795], [5.677, 8.107, 5.285], [9.177, 9.299, 7.587], [10.344, 5.911, 9.275], [6.494, 7.049, 0.132], [2.519, 3.824, 5.642], [1.402, 7.703, 1.873], [7.373, 7.169, 3.31], [0.543, 5.386, 1.804], [6.809, 8.921, 5.751], [4.837, 0.847, 5.137], [7.875, 3.244, 9.529], [6.275, 9.275, 8.58]], "H": [[5.92, 3.404, 2.564], [4.028, 0.522, 10.305], [6.121, 4.246, 10.373], [1.002, 4.405, 1.753], [7.532, 2.341, 10.053], [9.055, 9.427, 4.175], [0.052, 8.785, 3.372], [2.525, 1.953, 3.591], [8.951, 6.185, 1.704], [4.178, 5.572, 0.591], [8.59, 0.3, 4.767], [4.954, 2.154, 9.339], [9.869, 8.897, 6.849], [1.945, 9.729, 1.748], [0.776, 0.053, 1.169], [9.121, 10.37, 7.412], [4.039, 0.898, 8.499], [7.82, 4.175, 1.548], [3.522, 3.581, 8.015], [4.658, 2.266, 7.616], [3.689, 5.264, 8.482], [2.228, 8.28, 10.188], [9.423, 6.868, 2.788], [0.711, 7.893, 1.058], [3.745, 3.422, 10.277], [5.506, 6.784, 10.105]], "Si": [[2.245, 9.187, 7.703], [7.843, 1.944, 3.212], [2.018, 9.196, 4.154], [6.744, 8.921, 10.347], [5.176, 1.154, 3.321], [7.562, 8.511, 7.376], [9.376, 2.154, 5.842], [0.76, 0.825, 4.875], [5.802, 3.527, 5.013], [9.79, 9.013, 9.323], [9.712, 6.343, 4.969], [6.414, 6.404, 4.814], [5.957, 8.462, 3.513], [6.565, 0.354, 5.726], [6.452, 0.732, 7.977], [7.971, 2.581, 7.703], [5.85, 4.596, 7.944], [0.389, 1.912, 2.676], [1.723, 4.17, 3.956], [7.897, 5.585, 6.32], [9.821, 4.018, 4.28], [7.633, 5.994, 9.532], [3.32, 10.187, 5.739], [3.973, 8.526, 1.422], [1.777, 7.028, 4.908], [8.925, 9.894, 1.706], [6.377, 6.608, 1.877], [4.048, 5.749, 3.047], [3.791, 5.094, 6.059], [4.705, 7.617, 6.786]]}}, "structure_relaxed_by_dft": {"cubic_cell_side_angstrom": 10.382, "positions_angstrom": {"C": [[7.442, 6.738, 7.771], [7.479, 0.42, 2.271], [6.971, 3.857, 6.579], [4.873, 1.605, 8.462], [9.391, 8.852, 3.329], [9.507, 5.369, 1.337], [6.152, 10.124, 2.56], [4.465, 2.276, 5.457], [0.553, 3.424, 8.785], [5.002, 5.164, 4.624], [2.261, 8.809, 2.294], [0.081, 1.351, 10.206], [6.814, 4.318, 9.491], [4.09, 4.519, 7.826], [3.186, 2.525, 1.83], [8.862, 3.959, 1.463], [9.331, 5.337, 10.188], [8.896, 7.417, 3.538], [1.389, 6.36, 2.292], [10.3, 2.785, 9.846], [2.256, 5.885, 3.437], [5.994, 6.417, 7.492], [3.942, 4.814, 1.375], [9.157, 3.708, 10.314], [4.846, 7.318, 2.512], [10.358, 0.769, 1.251], [3.277, 8.44, 10.126], [3.696, 8.789, 8.879], [4.946, 8.812, 8.17], [4.043, 1.384, 1.859], [1.627, 1.521, 7.358], [1.339, 0.399, 8.148], [5.438, 9.813, 1.2], [1.268, 2.87, 7.644], [9.261, 3.081, 2.675], [3.491, 3.62, 0.925], [4.511, 0.534, 0.879], [2.275, 1.342, 6.002], [0.515, 0.323, 9.321], [2.231, 2.658, 2.89], [1.865, 6.475, 7.3], [3.148, 2.497, 5.665], [6.206, 2.759, 3.384], [1.343, 5.164, 7.454], [0.566, 4.878, 8.579], [8.016, 1.208, 4.931], [8.536, 9.041, 0.21], [0.285, 7.296, 8.99], [2.976, 6.742, 6.321], [1.299, 7.528, 8.011], [1.623, 3.939, 6.799], [5.582, 8.112, 5.272], [9.19, 9.326, 7.574], [10.37, 5.922, 9.305], [6.513, 7.046, 0.111], [2.513, 3.82, 5.641], [1.401, 7.674, 1.846], [7.416, 7.178, 3.333], [0.509, 5.347, 1.834], [6.844, 8.914, 5.647], [4.846, 0.841, 5.152], [7.91, 3.246, 9.507], [6.301, 9.278, 8.556]], "H": [[5.922, 3.433, 2.569], [4.023, 0.526, 10.298], [6.138, 4.26, 10.352], [0.98, 4.368, 1.734], [7.549, 2.346, 10.031], [9.174, 9.444, 4.216], [0.095, 8.771, 3.315], [2.534, 1.907, 3.624], [8.899, 6.155, 1.758], [4.2, 5.499, 0.562], [8.536, 0.269, 4.745], [4.96, 2.193, 9.376], [9.902, 8.953, 6.83], [1.975, 9.703, 1.738], [0.784, 0.035, 1.24], [9.108, 0.027, 7.419], [4.028, 0.918, 8.542], [7.774, 4.125, 1.525], [3.529, 3.624, 8.047], [4.636, 2.264, 7.638], [3.731, 5.331, 8.473], [2.192, 8.372, 10.198], [9.456, 6.92, 2.758], [0.688, 7.882, 1.048], [3.507, 3.405, 10.236], [5.514, 6.747, 10.127]], "Si": [[2.253, 9.172, 7.693], [7.82, 1.942, 3.204], [1.997, 9.197, 4.156], [6.759, 8.941, 10.318], [5.168, 1.157, 3.342], [7.567, 8.536, 7.31], [9.363, 2.149, 5.825], [0.744, 0.841, 4.881], [5.806, 3.524, 5.028], [9.798, 9.004, 9.321], [9.72, 6.332, 4.948], [6.364, 6.436, 4.856], [6.028, 8.509, 3.585], [6.564, 0.341, 5.734], [6.436, 0.74, 7.98], [7.964, 2.57, 7.684], [5.869, 4.605, 7.929], [0.352, 1.891, 2.681], [1.705, 4.16, 3.971], [7.921, 5.6, 6.32], [9.796, 4.023, 4.273], [7.668, 6.005, 9.51], [3.347, 10.172, 5.703], [3.972, 8.48, 1.438], [1.754, 7.015, 4.883], [8.928, 9.885, 1.726], [6.446, 6.778, 1.871], [4.061, 5.733, 3.049], [3.77, 5.105, 6.051], [4.673, 7.646, 6.763]]}}, "run_times": ["melt and quenches on learned NEPs in LAMMPS, and an anneal on PET-MAD-S 1.6, 6 runs (117 to 119 atoms): 5,801 to 10,170 s each on 4 vCPUs (AMD EPYC).", "r²SCAN+rVV10 relaxation in VASP, 6 runs (117 to 119 atoms): 528 to 977 s each on 16 vCPUs (AMD EPYC).", "r²SCAN response to a field in VASP (119 atoms): 1,645 s on 16 vCPUs (AMD EPYC).", "r²SCAN+rVV10 force constants in VASP (119 atoms): 988 s on 16 vCPUs (AMD EPYC).", "r²SCAN+rVV10 elastic constants in VASP, 6 runs (117 to 119 atoms): 716 to 954 s each on 16 vCPUs (AMD EPYC, Intel Xeon).", "HSE06 levels in VASP, 4 runs (117 to 119 atoms): 97 to 645 s each on 16 vCPUs (AMD EPYC, Intel Xeon).", "r²SCAN optical spectrum in VASP, 4 runs (117 to 119 atoms): 508 to 838 s each on 16 vCPUs (AMD EPYC, Intel Xeon).", "r²SCAN response to a field in VASP, with no result, 3 runs: 46 to 73 s each on 16 vCPUs (AMD EPYC, Intel Xeon)."]}